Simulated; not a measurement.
{"formula": "LaGaO3", "space_group": "R-3c", "property": "point defect", "of": {"defect": "Ga on La's site"}, "method": {"name": "DD-RSH-CAM supercell at one k-point, with the atoms held where r²SCAN left them after a search in PBEsol, and corrected for its size", "program": "VASP 6.6.1, with our DFT code for the band gap and the permittivities, and pydefect 0.10.1 for the correction", "known_error": "This sort of defect wasn't checked systematically, but donors' levels deeper than 0.1 eV were 0.4 eV from measured ones on average, and anion vacancies' 0.2 eV."}, "notes": ["Charges from +2 to −2 were calculated, in a supercell of 60 atoms whose images lie 9.5 Å apart. There, at one mean-value k-point, away from Γ, VASP relaxed 16 defect structures with PBEsol, and then, with r²SCAN, the best at each charge that the defect held. A relaxation stops, often at its first step in the second functional, once it is predicted to gain under 4 meV more in the first or 8 meV in the second, and that gain is counted. One that runs out of steps may have up to 50 meV left. The size correction (after Kumagai and Oba) uses a static permittivity of 25 to 42 by axis.", "The remaining notes are on the crystal's structure and ground state.", "The gap in r²SCAN is typically 20 to 30% too narrow, by our tests."], "caution": "Some of these results are doubtful; see the notes after them.", "structure": {"cell": {"a": 5.531, "c": 13.351}, "sites": [["La", "6a", 0, 0, 0.25], ["Ga", "6b", 0, 0, 0], ["O", "18e", 0.4389, 0, 0.25]], "relaxed_in": "r²SCAN", "starting_structure": "a calculated one from the Materials Project"}, "values": {"host_band_gap_eV": 6.5, "stable_charges": [2, 1, 0, -2], "transition_levels": [{"charges": "+2/+1", "above_valence_band_eV": 1.72, "below_conduction_band_eV": 4.78}, {"charges": "+1/0", "above_valence_band_eV": 1.75, "below_conduction_band_eV": 4.74}, {"charges": "0/-2", "above_valence_band_eV": 4.03, "below_conduction_band_eV": 2.47}]}, "ground_state": {"method": "r²SCAN", "program": "our DFT code", "energy_above_hull_meV_per_atom": 0, "magnetic_order": "none"}, "notes_on_the_results": {"notes": ["VASP then ran DD-RSH-CAM on five of the defect's structures and on the perfect cell, with the atoms held. Those are the states that were stable in r²SCAN or might become so, and the hybrid hasn't tested any other charge. The valence-band top is the perfect cell's highest level, moved by r²SCAN's step from its k-point to the true top, and the gap of 6.5 eV is DD-RSH-CAM's by our DFT code. DD-RSH-CAM's share of exact exchange falls from 100% at short range to 22% at long range, which is the inverse of the crystal's electronic permittivity, and is half way between at 0.3 Å.", "As the Fermi level rises through the gap, the defect's charge goes from +2 to +1, then 0, then −2. (+2/+1) lies 1.72 eV above the valence-band top and 4.78 eV below the conduction-band bottom. (+1/0) lies 1.75 eV above the valence-band top and 4.74 eV below the conduction-band bottom. (0/−2) lies 4.03 eV above the valence-band top and 2.47 eV below the conduction-band bottom. It takes more than one electron at once (negative U), and there the charge −1 lies 0.24 eV higher.", "Counting from the valence-band top, the study from r²SCAN's energies, in HSE06's gap of 5.5 eV, has (+2/+1) unsettled at 0.86 eV; (+1/0) at 0.98 eV; (0/−2) at 3.36 eV. That puts (+1/0) 4.49 eV and (0/−2) 2.11 eV below HSE06's conduction-band bottom. That study's energy at a charge of +1 isn't plain r²SCAN's, whose self-interaction tends to spread a carrier. The trapped hole's energy is taken from its orbital, as calculated in the same structure without that carrier.", "At a charge of 0, it has 5 O at 1.94 to 2.42 Å, where La had 9 O at 2.43 to 2.76 Å (of which 4 O are now 3.03 to 3.14 Å away), and lies 0.3 Å off the site. At a charge of +1, with one unpaired electron and 75% of the atoms' spin on one O, it has 5 O at 1.92 to 2.05 Å, where La had 9 O at 2.43 to 2.76 Å (of which 4 O are now 3.15 to 3.29 Å away), and lies 0.6 Å off the site, and one O atom has moved 1.1 Å towards the defect's site. At a charge of −2, it has 6 O at 2.27 to 2.88 Å, where La had 9 O at 2.43 to 2.76 Å (of which 3 O are now 2.77 to 3.04 Å away). At a charge of +2, it has 6 O at 1.98 to 2.81 Å, where La had 9 O at 2.43 to 2.76 Å (of which 3 O are now 3.17 to 3.41 Å away), and lies 0.7 Å off the site, and one O atom has moved 1.3 Å towards the defect's site.", "At a charge of +2, DD-RSH-CAM leaves a force of 1.2 eV/Å, net of any in the perfect cell, on an atom, so that state might gain up to some tenths of an eV by relaxing. With self-interaction taken out, the study in r²SCAN traps a hole 0.98 eV from the valence-band top, at a charge of +1. Methods can differ by half an eV or more on such a carrier, even on one structure.", "Much of the conduction-band bottom lies on La, whose 4f levels r²SCAN misplaces, so the defect's levels are less sure than usual.", "An electron that might trap itself beside it wasn't sought. Places off the site weren't searched at a charge of 0, and so small an ion may lie lower at one. This Ga has no valence electron left to give once the defect's charge is 0, so at +2 the further holes are on the host's atoms, some of which may have formed a new bond. Only the nearest neighbours are listed, so longer bonds may be left out.", "The charge +1 is stable by only 0.02 eV, which is within this method's error, so it may not be stable at all. In the study in r²SCAN, but for the move of the valence-band top to HSE06's, the last hole at a charge of +2 is bound hardly more deeply, if at all, than one that traps itself in the perfect crystal, which gains 0.34 eV with its self-interaction avoided. So it may belong or pass to the host, and that charge may not be stable. In our tests on nine oxides of Zn, Cd or main-group metals, DD-RSH-CAM's gap was always wider than the measured one, by 0.7 eV on average. So this gap may be too wide, and levels may lie nearer one edge or both than is given.", "Another form of this crystal is 1 meV per atom lower, so this one may be unstable to a distortion that this supercell can't hold."]}, "run_times": {"this_property": ["Our DFT code, r²SCAN DFPT permittivity and Born charges with their ground state (10 atoms, 80 k-points, further k-points of its own for the field's response): 11 s on 4 vCPUs (AMD EPYC 9R45).", "Our DFT code, RPA@r²SCAN dielectric matrix at one q-point with its ground state (10 atoms, 4 k-points, 1,058 empty bands, 150 eV screening cutoff): 8 s on 16 vCPUs (AMD EPYC).", "Our DFT code, DD-RSH-CAM single point (10 atoms, 50 k-points): 18 s on 16 vCPUs (AMD EPYC).", "Our DFT code, DD-RSH-CAM's screened stand-in single point with band energies (10 atoms, 50 k-points, bands at 1 k-point): 22 s on 16 vCPUs (AMD EPYC).", "Our DFT code, r²SCAN single point (10 atoms, 80 k-points): 5 s on 4 vCPUs (AMD EPYC).", "Our DFT code, HSE06 single point with band energies (10 atoms, 50 k-points, bands at 1 k-point): 29 s on 16 vCPUs (AMD EPYC).", "Our DFT code, r²SCAN single point with band energies (10 atoms, 243 k-points, bands at 4 k-points): 6 s on 4 vCPUs (AMD EPYC).", "Our DFT code, r²SCAN DFPT Γ-point phonons, permittivity and Born charges with their ground state (10 atoms, 80 k-points, further k-points of its own for the field's response): 20 s on 16 vCPUs (AMD EPYC).", "pydefect, finite-size charge corrections, 28 runs: 1 to 4 s each on 4 vCPUs, summing to 72 s.", "Its runs, timed or not, include those on the perfect crystal, and the semilocal search for the defect's structures."]}}